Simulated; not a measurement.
{"formula": "BaLaAlS4", "space_group": "P2_1/m", "property": "dielectric response", "method": {"name": "r²SCAN perturbation theory for the field, and r²SCAN+rVV10 finite displacements for the vibrations, at 0 K", "program": "dft", "known_error": "In our tests against measurements, in r²SCAN, electronic permittivities of main-group and closed-shell compounds were typically 4% too high (65 crystals)."}, "notes": ["The indices and the reflectance, at normal incidence, hold well below the gap and above the vibrations, and the polarisability is by Clausius and Mossotti's relation. A single permittivity is a mean over directions, and the single index and the reflectance follow from the mean electronic permittivity. The principal indices are listed lowest first, and the birefringence is their spread.", "Tensors have x along a and y in the plane of a and b, and a Born tensor is that of the atom at its site's listed position, with a row for each direction of the field. An element's sites are numbered in the structure's order.", "The listed frequencies are harmonic, at Γ and transverse, with each degenerate set given once, and a negative one is imaginary. Stability away from Γ wasn't calculated.", "The remaining notes are on the crystal's structure and ground state.", "The gap in r²SCAN+rVV10 is typically 20 to 30% too narrow, by our tests."], "caution": "Some of these results are doubtful; see the notes after them.", "structure": {"cell": {"a": 6.647, "b": 6.658, "c": 8.527, "beta": 108.08}, "sites": [["Ba", "2e", 0.2322, 0.25, 0.4328], ["La", "2e", 0.2743, 0.25, 0.9473], ["Al", "2e", 0.7232, 0.25, 0.8118], ["S", "2e", 0.9183, 0.25, 0.6417], ["S", "2e", 0.918, 0.25, 0.0764], ["S", "4f", 0.5046, 0.0058, 0.2352]], "relaxed_in": "r²SCAN+rVV10", "starting_structure": "a calculated one from the Alexandria database"}, "values": {"static_permittivity": null, "electronic_permittivity": 5.08, "ionic_permittivity": null, "refractive_index": 2.25, "principal_refractive_indices": [2.211, 2.26, 2.287], "birefringence": 0.076, "reflectance_below_the_gap": 0.148, "electronic_polarisability_Å3_per_formula_unit": 24.7, "static_permittivity_tensor": null, "electronic_permittivity_tensor": [[5.21, 0, -0.09], [0, 5.11, 0], [-0.09, 0, 4.92]], "born_charges_e": [{"site": "Ba", "mean": 2.91, "tensor": [[2.52, 0, -0.09], [0, 2.51, 0], [-0.24, 0, 3.68]]}, {"site": "La", "mean": 3.8, "tensor": [[4.41, 0, -0.26], [0, 3.75, 0], [0.04, 0, 3.26]]}, {"site": "Al", "mean": 2.18, "tensor": [[2.6, 0, 0.11], [0, 2.08, 0], [-0.19, 0, 1.86]]}, {"site": "S1", "mean": -2.23, "tensor": [[-2.64, 0, 0.19], [0, -1.67, 0], [0.39, 0, -2.38]]}, {"site": "S2", "mean": -2.25, "tensor": [[-2.51, 0, -0.23], [0, -1.99, 0], [-0.28, 0, -2.26]]}, {"site": "S3", "mean": -2.2, "tensor": [[-2.19, 0.22, 0.14], [0.34, -2.34, 0.22], [0.14, 0.14, -2.08]]}], "infrared_active_frequencies_cm-1": [-53, 65, 74, 120, 126, 158, 159, 163, 177, 178, 193, 234, 247, 287, 372, 441, 469, 487], "permittivity_that_each_adds": null, "other_optical_frequencies_cm-1": [53, 68, 79, 84, 95, 106, 112, 120, 160, 163, 165, 180, 198, 204, 214, 259, 279, 371, 443, 465, 487], "highest_polar_longitudinal_frequency_cm-1": 513}, "ground_state": {"method": "r²SCAN+rVV10", "program": "dft", "energy_above_hull_meV_per_atom": 1, "magnetic_order": "none"}, "notes_on_the_results": {"notes": ["The static permittivity is too unsure to count as a result. A vibration at Γ is imaginary, at 53i cm⁻¹, so in r²SCAN+rVV10 the crystal would distort, unless zero-point motion or heat holds it. The ions' response holds only at a minimum. Moving the atoms along the vibration at 53i cm⁻¹ would lower the space group to P2_1. From the electrons and the real vibrations alone, the static permittivity would be 10.5 along b, and from 11.1 to 12.8 in the plane of a and c, with a mean of 11.4. That leaves out a polar vibration that came out imaginary or at zero, so a real crystal's value may be far higher for a field along that vibration's dipole.", "The lowest optical vibration's kinetic energy is 77% S and 22% La, and the highest one's 63% Al and 36% S.", "By site, the lowest vibration's kinetic energy is 68% S2 and 22% La.", "The structure's symmetry forbids piezoelectricity."]}, "run_times": {"this_property": ["r²SCAN+rVV10 finite-difference Γ-point phonons with their ground state (14 atoms, 48 k-points): 93 s on 16 vCPUs (AMD EPYC).", "r²SCAN DFPT permittivity and Born charges with their ground state (14 atoms, 48 k-points, further k-points of its own for the field's response): 19 s on 16 vCPUs (AMD EPYC).", "Together these used 30 vCPU-minutes."]}}